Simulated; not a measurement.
{"formula": "Bi2Ge3O9", "space_group": "P6_3/m", "property": "the elastic constants, and the bulk, shear and Young's moduli, in HSE06+D3", "method": {"name": "small strains in HSE06, starting from the crystal as relaxed in HSE06+D3", "program": "dft", "run_in": "HSE06+D3", "as_run": ["The DFT code strained the relaxed crystal in HSE06+D3. Its stresses are corrected for a coarse k-mesh by runs of r²SCAN+rVV10."], "in_general": "The crystal is relaxed in HSE06, with D3 dispersion if its ground state is in HSE06+D3 or has layers, chains or molecules, and strained slightly along each independent direction, in its magnetic order. Each cell's atoms are relaxed on a coarse k-mesh, and r²SCAN's change of stress on a fine one corrects for that, except in magnetic, correlated or nearly gapless insulators. The moduli are Hill's means at 0 K. The DFT code relaxes the crystal and each strained cell's atoms, and gives the stresses. Our own scripts combine them and fit the constants."}, "notes": ["The DFT code strained the relaxed crystal in HSE06+D3. Its stresses are corrected for a coarse k-mesh by runs of r²SCAN+rVV10."], "structure": {"cell": {"a": 6.955, "c": 9.799}, "sites": [["Bi", "4f", "1/3", "2/3", 0.0285], ["Ge", "6h", 0.2922, 0.0754, 0.25], ["O", "6h", 0.067, 0.7999, 0.25], ["O", "12i", 0.08, 0.6514, 0.6019]], "relaxed_in": "HSE06+D3", "starting_structure": "a measured one from the Crystallography Open Database"}, "values": {"bulk_modulus_in_HSE06+D3_in_GPa": 53, "shear_modulus_in_HSE06+D3_in_GPa": 36, "Young's_modulus_in_HSE06+D3_in_GPa": 89}, "notes_on_the_results": {"notes": ["Elastic constants in GPa (atoms relaxed under strains of about 1%, x along a and y in the plane of a and b): C₁₁ = 115, C₁₂ = 17.5, C₁₃ = 33.1, C₃₃ = 81.1, C₄₄ = 31.5.", "A polycrystal, by Hill's mean: bulk modulus 52.9 GPa, shear modulus 36.4 GPa, Young's modulus 88.9 GPa, Poisson's ratio 0.22.", "Held at the hybrid's lattice and not its own, and with its atoms relaxed, r²SCAN+rVV10 gives a bulk modulus of 58.4 GPa and a shear modulus of 36.5 GPa."]}, "run_times": {"this_calculation": ["r²SCAN+rVV10 relaxation in a fixed cell for the elastic constants, 5 runs (28 atoms, 75 k-points): from 13 s (6 steps) to 53 s (5 steps) on 16 vCPUs (AMD EPYC), summing to 2.4 min.", "HSE06+D3 relaxation in a fixed cell for the elastic constants, 4 runs (28 atoms, 2×2×2 k-mesh): from 12 s (3 steps) to 25 s (4 steps) on 16 vCPUs, summing to 80 s.", "r²SCAN+rVV10 single point for the elastic constants, 4 runs (28 atoms, 2×2×2 k-mesh): 6 to 12 s each on 4 vCPUs, summing to 34 s.", "r²SCAN+rVV10 single point for the elastic constants, 4 runs (28 atoms, 75 k-points): 5 to 10 s each on 16 vCPUs (AMD EPYC), summing to 31 s.", "Together these used 70 vCPU-minutes."]}}